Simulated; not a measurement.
{"formula": "CaMg2Rh", "space_group": "Pnma", "property": "electron–phonon coupling and superconductivity", "method": {"name": "Harmonic phonons and their coupling to the electrons by linear response in r²SCAN, without spin–orbit coupling, and then the isotropic Eliashberg equations, with an assumed μ* of 0.13, the conventional value (arXiv:cond-mat/9604124), which we take at the phonons' root mean square energy", "program": "dft", "known_error": "In our tests on 39 superconductors it gave 0.3 to 5.5 times the measured transition temperature, and typically 1.3 times, on 20 its λ was typically 1.5 times the value inferred from experiment, and a few metals that hardly superconduct, or don't, got transitions of up to 12 K."}, "notes": ["The mesh of phonons stands for a supercell 11 Å wide. The electrons' smearing of 0.4 eV, with which the phonons were calculated, can hide a weak charge-density wave. For the sums over the Fermi surface, the phonons and their coupling were interpolated onto a much denser mesh.", "A transition temperature of zero means that none was found down to 0.1 K."], "caution": "Some of these results are doubtful; see the notes after them.", "structure": {"cell": {"a": 7.838, "b": 7.835, "c": 5.68}, "sites": [["Ca", "4c", 0.0343, 0.25, 0.0973], ["Mg", "8d", 0.1652, 0.0578, 0.6043], ["Rh", "4c", 0.3728, 0.25, 0.8809]], "relaxed_in": "r²SCAN", "starting_structure": "a calculated one from the Materials Cloud three-dimensional crystals database, as copied in the data set Massive Atomic Diversity"}, "values": {"electron_phonon_coupling_lambda": 0.25, "lambda_by_the_element_that_moves": {"Ca": 0.05, "Mg": 0.09, "Rh": 0.11}, "three_lowest_branches_share_of_lambda_percent": 19, "most_strongly_coupled_share_of_the_zone_that_gives_half_of_lambda_percent": 47, "superconducting_temperature_K": 0.0, "superconducting_temperature_at_other_mu_star_K": {"0.10": 0, "0.16": 0}, "superconducting_temperature_anisotropic_K": 0.0, "sommerfeld_coefficient_with_phonon_enhancement_mJ_per_K2_per_mol_of_formula_units": 5.7, "states_of_both_spins_at_fermi_level_per_eV_per_atom": 0.49, "plasma_energy_eV": 3.8, "root_mean_square_fermi_speed_1e6_m_per_s": 0.5, "coupling_weighted_logarithmic_mean_phonon_energy_meV": 15, "coupling_weighted_root_mean_square_phonon_energy_meV": 19, "lambda_times_mean_square_phonon_energy_meV2": 93, "phonon_energy_below_which_half_of_lambda_lies_meV": 13, "highest_phonon_energy_meV": 37}, "ground_state": {"method": "r²SCAN", "program": "dft", "energy_above_hull_meV_per_atom": 0, "magnetic_order": "none"}, "notes_on_the_results": {"notes": ["With an eighth of the points on the mesh for the Fermi surface, λ comes out within 1%. The full mesh's density of states is within 3% of the converged one. The phonons' own mesh wasn't refined. At q = (0, 0.5, 0), q = (0, 0.5, 0.5), q = (0.5, 0, 0), q = (0.5, 0, 0.5), q = (0.5, 0.5, 0) and q = (0.5, 0.5, 0.5) in the reciprocal axes of the cell that is given, where a distortion would double the primitive cell, the phonons are merely interpolated, so an instability there could be missed."]}, "run_times": {"this_property": ["r²SCAN single point (16 atoms, 24 k-points): 10 s on 4 vCPUs (Intel Xeon).", "r²SCAN single point (16 atoms, 250 k-points): 11 s on 16 vCPUs (AMD EPYC).", "r²SCAN relaxation (16 atoms, 120 k-points, 3 steps): 10 s on 16 vCPUs (AMD EPYC).", "r²SCAN DFPT electron–phonon coupling with its ground state, Boltzmann resistivity and Eliashberg equations (16 atoms, 108 k-points, 4-point q-mesh, 2,048-point fine k- and q-mesh): 3.9 h on 60 vCPUs (Intel Xeon).", "Together these used 232 vCPU-hours."]}}